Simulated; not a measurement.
{"formula": "CuAl3P2Se2", "space_group": "P-4m2", "property": "core-level shift in X-ray photoemission", "of": {"line": "P 2p", "reference": "CoP, in space group 62"}, "method": {"name": "r²SCAN without spin–orbit coupling, with a core electron taken out of one atom in a supercell of 64 atoms, and the valence electrons relaxed (ΔSCF). Our own script subtracts the reference crystal's result", "program": "VASP 6.6.1, with our DFT code and pydefect 0.10.1 for a charged supercell's images", "known_error": "In our tests on 31 lines of mostly covalent crystals with a gap and no oxygen or halogen, it missed the measured shifts by 0.3 eV on average, usually too high, and by about 0.9 in diamond, AlN and ZnS, while in ionic oxides most shifts were about 1 eV too high."}, "notes": ["The hole leaves the supercell charged. The screening part includes a correction of +0.26 eV for its periodic images, with the electrons' permittivity of 7.1 to 7.4 that our DFT code gives in r²SCAN.", "Counted from the valence band's top, as the known error's measurements of such crystals are too, a shift tells as much of that top as of the atom's charge. Counted from the Fermi level, as most spectra are, the line would lie higher by up to that top's real distance from the conduction band. The top is r²SCAN's, whose error differs between kinds of state, so a small shift between two crystals with unlike tops may be the functional's.", "A positive shift is a higher binding energy than the reference's. The initial-state part is from the level's depth in the ground state, and the screening part is positive where the hole is screened less well than in the reference. Satellites, vibrations and surfaces are left out.", "The level's depth is from the crystal's own cell, and the screening part from two runs of the supercell with the same settings, with the hole and without. There the hole's atom is a species of its own, and the others may have softer PAW files.", "The reference was calculated at its measured structure.", "The remaining notes are on the crystal's structure and ground state.", "r²SCAN puts Cu's and Ag's filled d levels too high, so such a compound's gap is typically 0.6 to 1.1 eV too narrow, and can close."], "structure": {"cell": {"a": 3.891, "c": 11.126}, "sites": [["Cu", "1a", 0, 0, 0], ["Al", "1d", 0, 0, 0.5], ["Al", "2f", 0.5, 0.5, 0.2558], ["P", "2g", 0, 0.5, 0.3773], ["Se", "2g", 0, 0.5, 0.8731]], "relaxed_in": "r²SCAN", "starting_structure": "a calculated one, made by putting other elements into a structure from the Materials Project or the Crystallography Open Database and relaxing it with the learned potential PET-OMat"}, "values": {"binding_energy_from_the_valence_band_top_eV": 128.37, "binding_energy_shift_eV": -1.13, "initial_state_part_eV": -1.94, "screening_part_eV": 0.81, "counted_from": "the valence band's top", "reference_counted_from": "the Fermi level"}, "ground_state": {"method": "r²SCAN", "program": "our DFT code", "energy_above_hull_meV_per_atom": 6, "magnetic_order": "none"}, "run_times": {"this_property": ["Our DFT code, r²SCAN DFPT permittivity and Born charges with their ground state (8 atoms, 196 k-points, further k-points of its own for the field's response): 20 s on 16 vCPUs (AMD EPYC).", "pydefect, image-charge correction: 2 s on 4 vCPUs (AMD EPYC).", "Its runs, timed or not, include those on its reference."]}}